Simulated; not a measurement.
{"formula": "ZnMnSnO4", "space_group": "P4_122", "property": "magnetic ground state among collinear orders", "method": {"name": "r²SCAN+U (U = 1.7 eV on Mn)", "program": "dft", "known_error": "On oxides and halides with a U in our tests, it told rightly whether a magnet has a net moment or is an antiferromagnet in 158 of 184, missed measured ordered moments by 0.3 μB on average, and gave an order to 10 of 11 that really have none. Its competing phases and elements may have used any of our builds. Put on one zero, their energies agreed within 0.13 meV per atom in nine of ten, but about one magnetic run in fifty ended in another state."}, "notes": ["The moments are spins alone, and a site's is that within a sphere whose radius is about 0.4 of its atom's shortest bond.", "The values with spin–orbit coupling rest on a further run, with no atom moved and the spins started along c. All the others leave it out.", "In our tests on oxides of divalent Mn or Ni, the gap in r²SCAN with a U was mostly too narrow, by up to 1.8 eV."], "caution": "Some of these results are doubtful; see the notes after them.", "values": {"magnetic_order": "antiferromagnetic", "kind_of_order_is_decided_in_this_method": true, "net_moment_μB_per_formula_unit": 0.0, "site_moments_μB": {"Mn": [4.22, -4.22]}, "with_spin_orbit": {"sizes_of_spin_moments_μB": {"Mn": 4.22}}, "without_it_on_the_same_k_points": {"sizes_of_spin_moments_μB": {"Mn": 4.22}}, "list_of_orders": [{"order": "the ground state's order (spins opposed in all of the Mn–Mn pairs at 3.11 Å, 1/3 at 5.35 Å and none at 5.37 Å)", "energy_meV_per_magnetic_atom": -19.4}, {"order": "spins opposed in all of the Mn–Mn pairs at 3.11 Å, 2/3 at 5.35 Å and none at 5.37 Å", "energy_meV_per_magnetic_atom": -14.5}, {"order": "spins opposed in half of the Mn–Mn pairs at 3.11 Å, 1/3 at 5.35 Å and all at 5.37 Å", "energy_meV_per_magnetic_atom": -12.8}, {"order": "spins opposed in half of the Mn–Mn pairs at 3.11 Å, 2/3 at 5.35 Å and all at 5.37 Å", "energy_meV_per_magnetic_atom": -7.9}, {"order": "parallel spins", "energy_meV_per_magnetic_atom": 0}]}, "structure": {"cell": {"a": 6.194, "c": 8.749}, "sites": [["Zn", "4a", 0, 0.2484, 0], ["Mn", "4b", 0.5, 0.248, 0], ["Sn", "4c", 0.2461, 0.2461, 0.375], ["O", "8d", 0.011, 0.2442, 0.7595], ["O", "8d", 0.2447, 0.4892, 0.9986]], "relaxed_in": "r²SCAN+U (U = 1.7 eV on Mn)", "starting_structure": "a calculated one from the Open Quantum Materials Database"}, "ground_state": {"method": "r²SCAN+U", "program": "dft", "energy_above_hull_meV_per_atom": 98}, "notes_on_the_results": {"notes": ["By their coarse meshes of k-points, the list's energies can be several meV off.", "The crystal lies 98 meV per atom above another structure of this formula, one from OQMD in space group P4_122 too but with its atoms arranged differently.", "Spins are opposed in all of the Mn–Mn pairs at 3.11 Å.", "This is the lowest state found from seven collinear starts. The list's distances and energies, per Mn, are from rougher runs with fewer k-points, on the structure relaxed from parallel spins. With the full k-points, and relaxed only where that promised a gain, this state lies 19.9 meV per Mn below parallel spins. Relaxing this order promised next to no gain, so its structure is the one to which the parallel start relaxed. The list leaves out further states, from −7.6 up.", "The electrons with a U may settle in several states, and this is the lowest that a search found in this cell.", "The ground state's band edges weren't searched for again with spin–orbit coupling, so its gap with that may be too wide."]}}